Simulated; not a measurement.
{"formula": "Sr3Pd2Au2Sn4", "space_group": "Immm", "property": "plasma frequency and Fermi velocity", "method": {"name": "r²SCAN", "program": "The DFT code and BoltzTraP2 26.3.1", "known_error": "In our tests on 28 metals, its plasma frequencies missed the measured ones by 13% in the median and were mostly too high, most of all in the magnets Fe and FeSn, at 1.7 and 2.6 times the measured."}, "notes": ["BoltzTraP2 interpolated the bands from 963 irreducible k-points. The sums over the Fermi surface are at 300 K, without spin–orbit coupling. The plasma frequency is Drude's, unscreened. All electrons are taken to have one mean free path λ, which isn't calculated. Correlations that make electrons heavier are left out."], "values": {"plasma_frequency_eV": 3.69, "rms_fermi_velocity_1e5_m_per_s": 5.19, "resistivity_times_mean_free_path_1e-16_ohm_m2": 20.1, "lowest_plasma_frequency_eV": 2.34, "highest_plasma_frequency_eV": 4.26, "resistivity_times_mean_free_path_along_best_axis_1e-16_ohm_m2": 15.9, "resistivity_times_mean_free_path_along_worst_axis_1e-16_ohm_m2": 41.3}, "structure": {"cell": {"a": 4.671, "b": 4.743, "c": 26.457}, "sites": [["Sr", "2a", 0, 0, 0], ["Sr", "4j", 0.5, 0, 0.3481], ["Pd", "4i", 0, 0, 0.2498], ["Au", "4j", 0.5, 0, 0.1007], ["Sn", "4i", 0, 0, 0.4469], ["Sn", "4j", 0.5, 0, 0.2032]], "relaxed_in": "r²SCAN", "starting_structure": "a calculated one from the Open Quantum Materials Database"}, "ground_state": {"method": "r²SCAN", "program": "dft", "energy_above_hull_meV_per_atom": 33, "magnetic_order": "none"}, "notes_on_the_results": {"notes": ["The plasma frequency is 4.26 eV along a, 4.15 along b and 2.34 along c, with a root mean square of 3.69. On their own k-mesh, these sums have 0.51 states per eV and atom at the Fermi level.", "The resistivity times λ is 15.9 × 10⁻¹⁶ Ω m² along a, 16.2 along b and 41.3 along c, with a harmonic mean of 20.1."]}, "run_times": {"this_property": ["r²SCAN single point with band energies, 7 runs (11 atoms, 144 k-points): from 14 s (bands at 57 k-points) to 49 s (bands at 963 k-points) on 16 vCPUs (AMD EPYC), summing to 4.0 min.", "BoltzTraP2, band interpolation and Boltzmann transport, 4 runs (11 atoms, 7 bands): from 3 s (57 irreducible k-points) to 9 s (963 irreducible k-points) on 4 vCPUs (AMD EPYC), summing to 21 s.", "Together these used 66 vCPU-minutes."]}}